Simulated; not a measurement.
{"formula": "Pd12Cu6Au", "space_group": "R-3", "property": "Mössbauer parameters", "of": {"nucleus": "197Au"}, "method": {"name": "r²SCAN", "program": "dft", "known_error": "Those of linear gold(I) were 11 to 38% too small, and those of square-planar gold(III) up to 1.9 mm/s off, most of all where the measured one is near zero."}, "notes": ["Spin–orbit coupling is left out, which can move the gradients at and beside Au. In our tests it moved some heavy elements' by next to nothing, and Bi's in Bi₂Se₃ by over half."], "structure": {"cell": {"a": 11.822, "c": 6.631}, "sites": [["Pd", "18f", 0.0129, 0.1428, 0.6617], ["Pd", "18f", 0.0648, 0.5598, 0.6718], ["Cu", "18f", 0.0335, 0.2804, 0.33], ["Au", "3a", 0, 0, 0]], "relaxed_in": "r²SCAN", "starting_structure": "a calculated one from the Alexandria database"}, "values": {"sites": {"Au": {"isomer_shift_mm_per_s": null, "quadrupole_splitting_mm_per_s": -0.17, "Vzz_1e21_V_per_m2": -1.61, "asymmetry": 0, "Vzz_axis": "along c"}}}, "ground_state": {"method": "r²SCAN", "program": "dft", "energy_above_hull_meV_per_atom": 19, "magnetic_order": "none"}, "notes_on_the_results": {"notes": ["The parameters are for atoms at rest. Velocities are for the γ ray of 77.3 keV. The splitting has the sign of eQVzz, for the ground level's tabulated quadrupole moment Q of +547 mb (Stone, IAEA, INDC(NDS)-0833, 2021).", "At Au the isomer shift comes out as +1.66 mm/s.", "By Löwdin's projections in the DFT code, Au's d orbitals hold 9.69 electrons, and dxy + dx²−y² − (dxz + dyz)/2 − dz² is −0.01, with z along the axis of Vzz. These counts move charge from anions to cations, so they compare only between sites with like neighbours, and to about 0.03 electron. A positive imbalance makes Vzz more positive, but uneven p orbitals, which aren't counted, often outweigh it.", "The isomer shift is against a source in Pt, from the density at the nucleus by a straight line that is fitted to the measured shifts of 12 sites. It misses those by nearly a fifth of their range, so the shift isn't given as a value."]}, "run_times": {"this_property": ["r²SCAN single point with electric field gradients (19 atoms, 864 k-points): 2.7 min on 16 vCPUs (Intel Xeon).", "r²SCAN single point with electric field gradients on a coarser k-mesh as a check (19 atoms, 392 k-points): 84 s on 4 vCPUs (Intel Xeon).", "r²SCAN single point (19 atoms, 392 k-points): 49 s on 16 vCPUs (Intel Xeon).", "Together these used 61 vCPU-minutes."]}}